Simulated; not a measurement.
{"fragment": "AlH(N(CH3)2)", "formula": "AlC2H7N", "face": "Al₃Ta(110)", "about": "Part of a network of reactions for the thermal atomic layer deposition of Al3Ta on itself. The slab was cut from the crystal at rev-vdW-DF2's lattice (a = 3.846, c = 8.550 Å), and is 8.1 Å thick, with its lowest 57% of atoms held and Al outermost. In rev-vdW-DF2 it had the lowest surface energy of 23 endings of 9 low-index faces that aren't polar, each in its smallest cell, at chemical potentials midway between those of the film's equilibria with its two neighbouring solids. In rev-vdW-DF2's tests of this slab with Cl, CO and an adatom, a finer k-mesh than the energies' moved an energy of adsorption by up to 0.01 eV (0.7%), a wider cell (where the site was the same) by 0.01 eV (0.6%), and more held layers by 0.04 eV (2.3%), where the percentages are of those energies' mean size.", "method": "Plane-wave PAW DFT. rev-vdW-DF2 made the structures and vibrations, from starts that learned potentials proposed, and r²SCAN+rVV10, optB88-vdW and RPBE are single points on those structures. optB88-vdW is close kin to rev-vdW-DF2, so their agreement shows little, and RPBE has no dispersion, so it binds large fragments too weakly. A star marks what is adsorbed. Each fragment is alone in its cell on a clean face, where a film that grows is crowded and rough. Energies are electronic, with no zero-point energy unless they say so. The slab is Al66Ta18, with its lowest 48 atoms held, in a cell of 1.40 nm² by 25 Å, with a dipole correction. Its k-mesh is 2×2 shifted for structures and 3×3 for energies, which are extrapolated from a Gaussian smearing of 0.2 eV. Each energy had a search for lower electronic states. rev-vdW-DF2's also tested for a magnet, and the other methods have spin only where it found one. Free molecules and solids were relaxed in rev-vdW-DF2 too, in cells and meshes of their own, and each method has one cutoff for them and the slab. Atoms count as bonded within 1.22 times the sum of their covalent radii plus 0.1 Å, and hollows of different stacking aren't told apart. Wavenumbers are with the slab held still, so by the reduced mass the stretch of a bond to one of its atoms is too low, by up to about half where that atom is much the lighter.", "search": "The learned potential PET-MAD relaxed 112 starts, which were made by docking it at random sites. It then tried 64 changes to the lowest. Another learned potential relaxed 144 more starts. DFT relaxed 2 of the proposed structures.", "known_errors": ["Against 9 binding energies of H, O and small molecules on Ru, Rh and Ir, derived from measurements, the mean absolute error was 0.33 eV (29% of the mean size) in rev-vdW-DF2, 0.49 (43%) in r²SCAN+rVV10, 0.33 (29%) in optB88-vdW and 0.29 (25%) in RPBE. In rev-vdW-DF2, all of them were too strong. RPBE's error is mostly that of NH₃ and two alkanes, which it binds too weakly or not at all. In rev-vdW-DF2, 7 differences between them of over 0.2 eV (0.61 on average) were 25% off, and 100% had the right sign. So rev-vdW-DF2 missed our pass mark (0.2 eV and 25%, with differences under 50% off and 85% right in sign). Trends between faces are barely tested. No measured case had a halogen, a precursor or a large ligand, or was on Mo or a compound.", "In all 26 whole reactions that were checked against tabulated enthalpies (of metal halides, carbonyls and RuO₄), all four methods put the way from the gaseous precursor to the film too far uphill, by a mean 1.6 to 1.9 eV a molecule (47% to 57% of the mean size). Their spread doesn't show this error, and how it's shared among the steps is unknown.", "A random 75 early fragments were searched again, about three times as hard and from another seed. In rev-vdW-DF2 that found a state over 0.1 eV lower (3% of a mean formation energy) in 6 of them, by at most 0.8 eV. The larger ones among them had had about 50 to 65 starts on PET-MAD, where later ones have 112."], "first_starts_that_became_something_else_on_PET-MAD": {"Al(N(CH3)2)* + H*": 4}, "formation_energy_eV": {"reaction": "Al(solid) + 2 CH4(g) + NH3(g) → AlH(N(CH3)2)* + 2 H2(g)", "rev-vdW-DF2": 0.52, "r²SCAN+rVV10": 0.69, "optB88-vdW": 0.36, "RPBE": 1.68, "range": "1.32 eV, 162% of their mean size (0.33 eV without RPBE)", "signs": "agree"}, "in_rev-vdW-DF2": {"bonded": "Al to 4 Al and 1 Ta; N to 1 Al", "bonds_to_the_slab_Å": {"Al1–Ta(s)": [2.7], "Al1–Al(s)": [2.8, 2.81, 3.07, 3.13], "N6–Al(s)": [2.01]}, "own_bonds_Å": {"Al1–N6": 1.98, "C2–N6": 1.48, "N6–C7": 1.48, "Al1–H11": 1.61}, "bader_charge_e": "not given, as its basins were doubtful", "work_function_eV": {"clean": 4.01, "with_it": 3.77}, "d_band_centre_of_the_bonded_atoms_when_clean_eV": 0.47, "largest_move_of_a_slab_atom_Å": 0.18, "poses_and_their_eV_above_it_on_the_structures_mesh": [["Al to 4 Al and 1 Ta; N to 1 Al", 0.0], ["Al to 4 Al and 1 Ta; N to 1 Al; H to 1 Al", 0.26]], "structure_Å": "Al1 0.00 0.00 1.44; C2 2.50 -0.76 2.70; H3 2.23 -0.31 3.68; H4 2.94 0.02 2.06; H5 3.27 -1.53 2.89; N6 1.31 -1.35 2.06; C7 0.73 -2.37 2.96; H8 1.46 -3.19 3.14; H9 0.46 -1.93 3.94; H10 -0.17 -2.82 2.51; H11 -0.78 0.54 2.74; Ta(s) 0.09 0.20 -1.25; Al(s) 1.53 -1.97 0.16; Al(s) -1.28 2.37 -0.03; Al(s) -1.32 -1.98 -0.06; Al(s) 1.48 2.36 0.01"}, "run_times": ["a search for a fragment's poses with the learned potential PET-MAD (95 atoms): 524 s on 16 vCPUs (AMD EPYC).", "relaxations with a learned potential, and not DFT (95 atoms): 16 s on one shared H100.", "rev-vdW-DF2 relaxation of a slab, 3 runs (84 to 95 atoms): 35 to 386 s each on 16 vCPUs (AMD EPYC, Intel Xeon).", "rev-vdW-DF2 single point on a slab, with a search for lower electronic states, 3 runs (84 to 95 atoms): 18 to 376 s each on 16 vCPUs (AMD EPYC, Intel Xeon).", "r²SCAN+rVV10 single point on a slab, with a search for lower electronic states, 2 runs (84 to 95 atoms): 126 to 176 s each on 16 vCPUs (AMD EPYC).", "optB88-vdW single point on a slab, with a search for lower electronic states, 2 runs (84 to 95 atoms): 29 to 78 s each on 16 vCPUs (AMD EPYC, Intel Xeon).", "RPBE single point on a slab, with a search for lower electronic states, 2 runs (84 to 95 atoms): 28 to 37 s each on 16 vCPUs (AMD EPYC).", "rev-vdW-DF2 force constants of an adsorbate by finite differences in the DFT code, 2 runs (95 atoms): 762 to 1,331 s each on 16 vCPUs (Intel Xeon)."]}